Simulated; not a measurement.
{"formula": "MnPtTeO6", "space_group": "P-31c", "property": "electronic permittivity and Born charges", "method": {"name": "HSE06 perturbation theory, with the ions held, on the structure from r²SCAN+U (U = 1.7 eV on Mn), in its magnetic order", "program": "dft", "known_error": "In our tests of HSE06 on 15 magnetic insulators, beside four in which it gave no value or didn't finish, the electronic permittivity was typically 6% from the measured one, and no crystal's mean error was much over 10%, except in two compounds of Eu, whose values were 20 and 51% too high."}, "notes": ["The indices and the reflectance, at normal incidence, hold well below the gap and above the vibrations, and the polarisability is by Clausius and Mossotti's relation. A single permittivity is a mean over directions, and the single index and the reflectance follow from the mean electronic permittivity. The principal indices are listed lowest first, and the birefringence is their spread.", "Tensors have x along a and y in the plane of a and b, and a Born tensor is that of the atom at its site's listed position, with a row for each direction of the field.", "The structure's stability wasn't tested in HSE06.", "The values leave out spin–orbit coupling.", "The remaining notes are on the crystal's structure and ground state.", "In our tests on oxides of divalent Mn or Ni, the gap in r²SCAN with a U was mostly too narrow, by up to 1.8 eV.", "r²SCAN+U can choose the wrong magnetic order, or give one to a crystal that really has none."], "values": {"electronic_permittivity": 4.73, "refractive_index": 2.17, "principal_refractive_indices": [1.927, 2.288, 2.288], "birefringence": 0.361, "reflectance_below_the_gap": 0.137, "electronic_polarisability_Å3_per_formula_unit": 14.1, "electronic_permittivity_tensor": [[5.23, 0, 0], [0, 5.23, 0], [0, 0, 3.71]], "born_charges_e": [{"site": "Mn", "mean": 2.85, "tensor": [[2.69, 0.12, 0], [-0.12, 2.69, 0], [0, 0, 3.18]]}, {"site": "Pt", "mean": 2.76, "tensor": [[3.34, 0, 0], [0, 3.34, 0], [0, 0, 1.59]]}, {"site": "Te", "mean": 4.95, "tensor": [[5.95, 0, 0], [0, 5.95, 0], [0, 0, 2.97]]}, {"site": "O", "mean": -1.76, "tensor": [[-2.51, -0.48, 0.43], [-0.11, -1.48, -0.36], [0.42, -0.4, -1.29]]}]}, "structure": {"cell": {"a": 5.168, "c": 9.218}, "sites": [["Mn", "2b", 0, 0, 0], ["Pt", "2c", "1/3", "2/3", 0.25], ["Te", "2d", "2/3", "1/3", 0.25], ["O", "12i", 0.0093, 0.3585, 0.6353]], "relaxed_in": "r²SCAN+U (U = 1.7 eV on Mn)", "starting_structure": "a calculated one from the Alexandria database"}, "ground_state": {"method": "r²SCAN+U", "program": "dft", "energy_above_hull_meV_per_atom": 0, "magnetic_order": "antiferromagnetic"}, "run_times": {"this_property": ["HSE06 single point (18 atoms, 32 k-points, spin-polarised): 19 s on 16 vCPUs (AMD EPYC).", "HSE06 DFPT permittivity and Born charges with their ground state (18 atoms, 32 k-points, further k-points of its own for the field's response, spin-polarised): 6.1 min on 32 vCPUs (Intel Xeon).", "Together these used 3.3 vCPU-hours."]}}